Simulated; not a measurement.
{"formula": "Li2GaAlS4", "space_group": "I-4", "property": "effective masses", "method": {"name": "r²SCAN without spin–orbit coupling or phonons, as the bare bands' conductivity masses, averaged over each edge's carriers at 300 K", "program": "The DFT code and BoltzTraP2 26.3.1", "known_error": "In our tests against HSE06 with spin–orbit coupling, r²SCAN's mean masses were 8% off for the electrons of 12 semiconductors and 13% off for the holes of nine, which were mostly too light."}, "notes": ["A carrier's mass is the harmonic mean over directions.", "The distance to the next band is the least at one k-point, among the states within 0.1 eV of the edge.", "The remaining notes are on the crystal's structure and ground state.", "The gap in r²SCAN is typically 20 to 30% too narrow, by our tests."], "values": {"electron_mass_mₑ": 0.5, "electron_masses_by_direction_mₑ": {"in the ab plane": 0.47, "along c": 0.59}, "electron_density_of_states_mass_mₑ": 0.51, "effective_density_of_conduction_states_at_300_K_per_cm3": 9.1e+18, "conduction_bottom_at": "Γ", "distance_to_the_next_conduction_band_eV": 0.11, "hole_mass_mₑ": 1.2, "hole_masses_by_direction_mₑ": {"in the ab plane": 1.4, "along c": 1.0}, "hole_density_of_states_mass_mₑ": 1.3, "effective_density_of_valence_states_at_300_K_per_cm3": 3.8e+19, "valence_top_at": "Γ", "distance_to_the_next_valence_band_eV": 0.11}, "structure": {"cell": {"a": 5.576, "c": 10.235}, "sites": [["Li", "2a", 0, 0, 0], ["Li", "2c", 0, 0.5, 0.25], ["Ga", "2b", 0, 0, 0.5], ["Al", "2d", 0, 0.5, 0.75], ["S", "8g", 0.2254, 0.2514, 0.6263]], "relaxed_in": "r²SCAN", "starting_structure": "a calculated one from the Open Quantum Materials Database"}, "ground_state": {"method": "r²SCAN", "program": "dft", "energy_above_hull_meV_per_atom": 2, "magnetic_order": "none"}, "run_times": {"this_property": ["r²SCAN single point with band energies, 2 runs (8 atoms, 4×4×4 k-mesh): 8 s (bands at 8 k-points) and 13 s (bands at 67 k-points) on 4 vCPUs (Intel Xeon).", "r²SCAN single point with band energies, 4 runs (8 atoms, 4×4×4 k-mesh): from 5 s (bands at 265 k-points) to 11 s (bands at 295 k-points) on 16 vCPUs (AMD EPYC), summing to 31 s.", "BoltzTraP2, band interpolation and Boltzmann transport (8 atoms, 6 bands, 599 irreducible k-points): 48 s on 4 vCPUs (AMD EPYC).", "Together these used 13 vCPU-minutes."]}}